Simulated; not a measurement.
{"formula": "CoNiGe", "space_group": "Pnma", "property": "electric field gradients and quadrupole couplings", "method": {"name": "r²SCAN", "program": "our DFT code", "known_error": "In our tests on 74 crystals, none a known magnet or with a U, 83 quadrupole couplings lay typically 10% from the measured ones, but small ones can be far off, and in four salts with nearly degenerate d orbitals Fe's Mössbauer splittings were mostly 1.6 to 3 times too large."}, "notes": ["The gradients are for atoms at rest. Vzz is the tensor's principal value of largest size. A coupling is the size of eQVzz/h, for the isotope's tabulated quadrupole moment Q (Stone, IAEA, INDC(NDS)-0833, 2021).", "The gradient at Ni is less sure than the known error says. In our repeats of gradients over 0.3 × 10²¹ V/m² that passed our other checks, our DFT code's and VASP's sizes differed by over a quarter at 17 of 48 sites of Ni and 12 of 44 of Ir, against 4% of all others.", "The gradients are those of the magnetic state, whose order, uneven filling of the orbitals or slight distortion can give a site a gradient or an asymmetry that the structure's symmetry forbids. Where it makes a site's atoms differ, the largest is given. An NQR line leaves out the hyperfine field of that order, which would split it.", "The remaining notes are on the crystal's structure and ground state.", "r²SCAN puts the magnetic metals Cr, Fe and Co too low in energy beside many of their compounds, so one that has been made can seem unstable, most of all where that element is among its competing phases.", "r²SCAN can give a metal moments that are too large, or that the real one lacks, and can choose the wrong order."], "caution": "Some of these results are doubtful; see the notes after them.", "structure": {"cell": {"a": 4.99, "b": 3.828, "c": 7.216}, "sites": [["Co", "4c", 0.182, 0.25, 0.0652], ["Ni", "4c", 0.0358, 0.25, 0.7196], ["Ge", "4c", 0.209, 0.25, 0.3944]], "relaxed_in": "r²SCAN", "starting_structure": "a calculated one from the Alexandria database"}, "values": {"sites": {"Co": {"Vzz_1e21_V_per_m2": 2.83, "asymmetry": 0.86, "Vzz_axis": "towards a neighbouring Ge", "isotope": "59Co", "quadrupole_coupling_size_MHz": 28.8, "highest_NQR_line_MHz": 5.68}, "Ni": {"Vzz_1e21_V_per_m2": -1.96, "asymmetry": 0.85, "isotope": "61Ni", "quadrupole_coupling_size_MHz": 7.68, "highest_NQR_line_MHz": 4.28}, "Ge": {"Vzz_1e21_V_per_m2": 7.94, "asymmetry": 0.11, "isotope": "73Ge", "quadrupole_coupling_size_MHz": 37.6, "highest_NQR_line_MHz": 6.27}}}, "ground_state": {"method": "r²SCAN", "program": "our DFT code", "energy_above_hull_meV_per_atom": 68, "magnetic_order": "antiferromagnetic"}, "notes_on_the_results": {"notes": ["By Löwdin's projections, Co's d orbitals hold 7.97 electrons, and dxy + dx²−y² − (dxz + dyz)/2 − dz² is +0.05, with z along the axis of Vzz. These counts move charge from anions to cations, so they compare only between sites with like neighbours, and to about 0.03 electron. A positive imbalance makes Vzz more positive, but uneven p orbitals, which aren't counted, often outweigh it.", "At Ni and Ge, a coarser mesh of k-points may change the gradient by up to a quarter, or by 0.04 × 10²¹ V/m² where it is small.", "Where the asymmetry is near 1, Vzz's sign and axis say little.", "The remaining notes are on the crystal's structure and ground state.", "Learned potentials relaxed some other structures of this formula and put them higher, and DFT didn't calculate them, so one may still be lower.", "In its magnetic order, a distortion strains the crystal by up to 0.3% and shifts atoms by up to 0.01 Å, which is averaged out in the structure that is given."]}, "run_times": {"this_property": ["Our DFT code, r²SCAN single point with electric field gradients, 2 runs (24 atoms, spin-polarised): 2.0 min (352 k-points) and 4.6 min (770 k-points) on 16 vCPUs (Intel Xeon).", "Our DFT code, r²SCAN single point (24 atoms, 320 k-points, spin-polarised): 3.2 min on 16 vCPUs (Intel Xeon).", "Together these used 2.6 vCPU-hours."]}}